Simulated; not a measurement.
{"subject": "A substitution in water: the B–O bond of O[B-:1](O)(F)[OH:2], attacked in water by HF, with 3 further water molecules", "context": "The etchant is met in dilute HF. Clusters and etchants are crossed systematically, so this needn't be a workable etch, and one step's rate isn't a film's etch rate.", "cluster_smiles": "O[B-:1](O)(F)[OH:2]", "etchant_smiles": "[FH:3]", "numbered_atoms": "1 is the centre, 2 leaves it, and 3 or an atom like it attacks. Protons on N, O, S and halogens are free to move, so the names are of the starting forms.", "total_charge": -1, "method": {"search": "A learned potential (OrbMol-v2), with a correction for the solvent that we fitted to DFT, searched at random for the complexes, intermediates and saddles, with protons passing directly or by way of the other molecules. It kept only paths on which the named etchant breaks the named bond, though a water may bind the centre too, and which leave the cluster's other bonds whole. So an attack by another of the molecules, on another bond or on a capping group may be faster. Most of that search ran on a quicker network that we taught to copy the potential, which then refined the lowest. All structures are closed shells, so no path by way of radicals, or of the solid's own electrons and holes, was searched.", "structures_and_vibrations": "B3LYP-D4 in PySCF, in a C-PCM continuum of water with SMD's radii (but at least 2 Å for metals), then converged the lowest candidates, followed each saddle downhill to both its ends by relaxations in short steps, and gave the vibrations, by differences of its forces. Its basis is def2-SVP on H to F, and def2-TZVP on heavier atoms without the main groups' f functions, with diffuse functions on N, chalcogens and halogens. Every structure, vibration and energy here is from DFT or beyond. ", "energies": "Final energies are single points by PySCF, in the def2-TZVPD basis with density fitting, in SMD's continuum of water at 25 °C, with SMD18's radii for Br and I and at least 2 Å for each metal. Elements past Kr have def2's scalar-relativistic core potentials, and there is no other relativity, no spin–orbit coupling and no counterpoise correction. The second continuum is C-PCM, with 1.2 times the van der Waals radii (1.32 Å for H, and at least 2.4 Å for metals) and no surface tensions. The values in a vacuum are on the same structures. There most ions with two or more negative charges don't bind their last electrons, which only the basis holds in. CCSD(T) is a composite estimate of its basis limit in a vacuum, with ωB97M-V's solvation energy added: Hartree–Fock in quadruple zeta, MP2's correlation extrapolated from triple and quadruple zeta (both by PySCF), and Psi4's DLPNO-CCSD(T) less its local MP2 in triple zeta, with its normal cut-offs, but for a tight one on pairs and looser ones on triples. The bases are jun-cc-pV(n+d)Z for H, B to F and Al to Cl, cc-pwCVnZ for the d block, and aug-cc-pwCVnZ less its highest diffuse shell for the heavier p block, with core potentials from Cu on. The d block's outer cores and the heavier p block's d shells are correlated, and other cores are frozen. On 14 small reactions of ours, the local approximation was 0.014 eV (0.6% of their mean size) from canonical CCSD(T) on average, and at most 0.04 eV (3%), and bound every complex a little too weakly.", "charges_and_bond_orders": "Charges, Wiberg's bond orders (both in intrinsic atomic orbitals) and frontier levels are ωB97M-V's in SMD. Atoms are numbered by their lines in that point's own structure, and angles are in degrees.", "free_energies": "A free energy adds to each method's energy the zero-point and thermal terms of a rigid rotor and harmonic oscillator, with Grimme's free-rotor entropy for soft modes, at 1 mol/L. Each state is the lowest arrangement that was found for it, with no symmetry number or entropy of conformers, so values are for one bond. Changes of conformer and of hydrogen bonds, the moves of protons away from an intermediate's centre or within the reactants' and products' complexes, and a metal's uptake of water are all taken to be fast.", "barriers_and_rates": "The barrier is the largest rise in free energy along the path, from the separate reactants, their complex, or any intermediate that is reached before that rise's top. B3LYP-D4, with estimated thermal terms, judges which minima off the path are so reached. But where such a minimum seemed deep enough to raise the barrier, and its way in lay within about 30 kJ/mol of that top, ωB97M-V at 25 °C settles it for all methods. Every method's barrier is along the path that is lowest by ωB97M-V, which needn't be its own lowest. Rates are Eyring's, with no tunnelling or recrossing. The continuum is that of pure water at 25 °C at every temperature, which is a rough stand-in for a hot or concentrated bath, and its own entropy is counted in the energy. Bringing molecules together costs a gas's entropy here, so a barrier from the separate reactants probably grows too fast with temperature, by roughly 15 kJ/mol in 100 K, and these rates give no reliable activation energy."}, "known_errors": "These calculations missed their check against measurements, in every method. On 31 measured rates of molecules in water, ωB97M-V's barriers are 13 kJ/mol (17%) off on average, which is over a hundredfold in rate. It orders 49 of 53 clearly different pairs of molecules' rates rightly, but its differences are about as far off as the measured ones are large. Against 19 etch rates of Si, Ge and their compounds, each taken as one site's barrier, it's 27 kJ/mol (30%) off, and orders only 16 of 21 clear pairs rightly, so it doesn't predict selectivities. Its 22 activation energies are 30 kJ/mol (51%) too low on average. No molecule tested an oxidation, fluoride's attack on Si, or any bond of Si or Ge but Si–O, and nothing tested HfO₂, ZrO₂, a low-k film or any III–V compound but AlN. For four reactions of fluoroborates, ωB97M-V's barriers are 16 kJ/mol (17%) off on average. In our own tests, three new searches in place of the one, with an earlier and less thorough way of following them up, moved 102 barriers by 4 kJ/mol (6%) on average, 13 of them by over 10, and by at most 26. Converging and vibrating the structures again in a triple-zeta basis on every atom moved 21 smaller cases' barriers by 1.2 kJ/mol (1.4%) on average, and by at most 4. The forces leave out the grid's response. Adding it, on a finer grid, moved 34 structures' free energies by 0.3 kJ/mol on average (0.4% of a typical barrier), and by at most 3.", "separate_reactants": {"about": "The zero of every level is the cluster alone at 1 mol/L, and the etchant together with its waters at 1 mol/L, each in the continuum.", "cluster": {"centre": "B2", "centre's_charge": 0.96, "centre's_neighbours": [{"atoms": "B2–O4", "group": "OH, which leaves", "length_ang": 1.46, "bond_order": 0.79, "charge": -0.85, "hydrogen_bonds_accepted": 0}, {"atoms": "B2–O1", "group": "OH", "length_ang": 1.46, "bond_order": 0.79, "charge": -0.85, "hydrogen_bonds_accepted": 0, "angle_from_the_leaving_atom": 110}, {"atoms": "B2–O3", "group": "OH", "length_ang": 1.46, "bond_order": 0.79, "charge": -0.85, "hydrogen_bonds_accepted": 0, "angle_from_the_leaving_atom": 110}, {"atoms": "B2–F5", "group": "F", "length_ang": 1.479, "bond_order": 0.63, "charge": -0.58, "hydrogen_bonds_accepted": 0, "angle_from_the_leaving_atom": 108}], "highest_filled_eV": -10.556, "lowest_empty_eV": 0.784}, "etchant_with_its_waters": {"molecules": "HF + 3 H₂O", "highest_filled_eV": -11.694}}, "mechanism": "dissociative: the bond breaks before the new group binds", "lowest_path_found": [{"point": "the reactants' complex", "molecules": "BH₃O₃F⁻ + HF + 3 H₂O", "free_energy_at_25_C_kJ_per_mol": {"ωB97M-V": 3.8, "PBE0-D3(BJ)": -0.8, "r²SCAN-D4": -5.6, "LC-ωPBE-D3(BJ)": 4.7, "CCSD(T)": 7.8, "ωB97M-V in C-PCM": -11.0}, "energy_without_thermal_terms_by_ωB97M-V_kJ_per_mol": -44.5, "centre": "B2", "centre's_charge": 0.97, "centre's_neighbours": [{"atoms": "B2–O5", "group": "OH, which leaves", "length_ang": 1.456, "bond_order": 0.79, "charge": -0.79, "hydrogen_bonds_accepted": 1}, {"atoms": "B2–O1", "group": "OH₂", "length_ang": 1.501, "bond_order": 0.67, "charge": -0.7, "hydrogen_bonds_accepted": 0, "angle_from_the_leaving_atom": 109}, {"atoms": "B2–O3", "group": "OH", "length_ang": 1.442, "bond_order": 0.84, "charge": -0.83, "hydrogen_bonds_accepted": 0, "angle_from_the_leaving_atom": 111}, {"atoms": "B2–F4", "group": "F", "length_ang": 1.449, "bond_order": 0.68, "charge": -0.55, "hydrogen_bonds_accepted": 0, "angle_from_the_leaving_atom": 110}]}, {"point": "saddle 1", "what": "Between the two ends of its descents, B2–O5 breaks.", "unstable_mode_per_cm": "233i", "that_mode_mostly_changes": ["B2–O5"], "free_energy_at_25_C_kJ_per_mol": {"ωB97M-V": 27.0, "PBE0-D3(BJ)": 26.0, "r²SCAN-D4": 17.9, "LC-ωPBE-D3(BJ)": 35.8, "CCSD(T)": 31.3, "ωB97M-V in C-PCM": 15.2}, "energy_without_thermal_terms_by_ωB97M-V_kJ_per_mol": -33.7, "centre": "B2", "centre's_charge": 0.98, "centre's_neighbours": [{"atoms": "B2–O5", "group": "OH₂, which leaves", "length_ang": 1.964, "bond_order": 0.29, "charge": -0.7, "hydrogen_bonds_accepted": 0}, {"atoms": "B2–O1", "group": "OH", "length_ang": 1.38, "bond_order": 0.97, "charge": -0.81, "hydrogen_bonds_accepted": 0, "angle_from_the_leaving_atom": 101}, {"atoms": "B2–O3", "group": "OH", "length_ang": 1.388, "bond_order": 0.95, "charge": -0.81, "hydrogen_bonds_accepted": 0, "angle_from_the_leaving_atom": 103}, {"atoms": "B2–F4", "group": "F", "length_ang": 1.39, "bond_order": 0.76, "charge": -0.5, "hydrogen_bonds_accepted": 0, "angle_from_the_leaving_atom": 96}]}, {"point": "intermediate 1", "what": "an intermediate with the bond broken and nothing in its place", "molecules": "BH₂O₂F + F⁻ + 4 H₂O", "free_energy_at_25_C_kJ_per_mol": {"ωB97M-V": -7.4, "PBE0-D3(BJ)": -13.2, "r²SCAN-D4": -16.3, "LC-ωPBE-D3(BJ)": -2.1, "CCSD(T)": -8.4, "ωB97M-V in C-PCM": -18.6}, "energy_without_thermal_terms_by_ωB97M-V_kJ_per_mol": -49.4, "centre": "B2", "centre's_charge": 1.05, "centre's_neighbours": [{"atoms": "B2–O5", "group": "OH₂, which leaves", "length_ang": 5.66, "bond_order": 0, "charge": -0.87, "hydrogen_bonds_accepted": 0}, {"atoms": "B2–O1", "group": "OH", "length_ang": 1.352, "bond_order": 1.05, "charge": -0.79, "hydrogen_bonds_accepted": 0, "angle_from_the_leaving_atom": 98}, {"atoms": "B2–O3", "group": "OH", "length_ang": 1.35, "bond_order": 1.06, "charge": -0.79, "hydrogen_bonds_accepted": 0, "angle_from_the_leaving_atom": 34}, {"atoms": "B2–F4", "group": "F", "length_ang": 1.367, "bond_order": 0.8, "charge": -0.48, "hydrogen_bonds_accepted": 0, "angle_from_the_leaving_atom": 143}]}, {"point": "saddle 2", "what": "Between the two ends of its descents, B2–F6 forms.", "unstable_mode_per_cm": "136i", "that_mode_mostly_changes": ["B2–F6"], "free_energy_at_25_C_kJ_per_mol": {"ωB97M-V": 24.4, "PBE0-D3(BJ)": 25.0, "r²SCAN-D4": 16.1, "LC-ωPBE-D3(BJ)": 33.7, "CCSD(T)": 28.0, "ωB97M-V in C-PCM": 13.0}, "energy_without_thermal_terms_by_ωB97M-V_kJ_per_mol": -26.9, "centre": "B2", "centre's_charge": 1.0, "centre's_neighbours": [{"atoms": "B2–O5", "group": "OH₂, which leaves", "length_ang": 3.695, "bond_order": 0, "charge": -0.81, "hydrogen_bonds_accepted": 1}, {"atoms": "B2–O1", "group": "OH", "length_ang": 1.368, "bond_order": 0.99, "charge": -0.79, "hydrogen_bonds_accepted": 0, "angle_from_the_leaving_atom": 79}, {"atoms": "B2–O3", "group": "OH", "length_ang": 1.369, "bond_order": 0.99, "charge": -0.8, "hydrogen_bonds_accepted": 0, "angle_from_the_leaving_atom": 77}, {"atoms": "B2–F4", "group": "F", "length_ang": 1.375, "bond_order": 0.79, "charge": -0.48, "hydrogen_bonds_accepted": 0, "angle_from_the_leaving_atom": 135}, {"atoms": "B2–F6", "group": "F", "length_ang": 2.182, "bond_order": 0.18, "charge": -0.66, "hydrogen_bonds_accepted": 2, "angle_from_the_leaving_atom": 43}]}, {"point": "the products' complex", "molecules": "BH₂O₂F₂⁻ + 4 H₂O", "free_energy_at_25_C_kJ_per_mol": {"ωB97M-V": -20.0, "PBE0-D3(BJ)": -19.1, "r²SCAN-D4": -23.9, "LC-ωPBE-D3(BJ)": -11.8, "CCSD(T)": -20.0, "ωB97M-V in C-PCM": -33.3}, "energy_without_thermal_terms_by_ωB97M-V_kJ_per_mol": -79.1, "centre": "B2", "centre's_charge": 1.01, "centre's_neighbours": [{"atoms": "B2–O5", "group": "OH₂, which leaves", "length_ang": 3.694, "bond_order": 0, "charge": -0.82, "hydrogen_bonds_accepted": 1}, {"atoms": "B2–O1", "group": "OH", "length_ang": 1.451, "bond_order": 0.8, "charge": -0.8, "hydrogen_bonds_accepted": 1}, {"atoms": "B2–O3", "group": "OH", "length_ang": 1.448, "bond_order": 0.8, "charge": -0.79, "hydrogen_bonds_accepted": 1}, {"atoms": "B2–F4", "group": "F", "length_ang": 1.438, "bond_order": 0.7, "charge": -0.54, "hydrogen_bonds_accepted": 0}, {"atoms": "B2–F6", "group": "F", "length_ang": 1.448, "bond_order": 0.66, "charge": -0.52, "hydrogen_bonds_accepted": 1}]}], "barrier": {"at_25_C_kJ_per_mol": {"ωB97M-V": 31.8, "PBE0-D3(BJ)": 38.2, "r²SCAN-D4": 32.4, "LC-ωPBE-D3(BJ)": 35.8, "CCSD(T)": 36.5, "ωB97M-V in C-PCM": 31.7}, "range_over_the_methods_kJ_per_mol": 6.5, "that_range_as_percent_of_ωB97M-V's_barrier": 20, "by_ωB97M-V_it_runs": "from intermediate 1 to saddle 2", "its_parts_by_ωB97M-V_kJ_per_mol": {"energy_in_a_vacuum": 57.7, "the_continuum": -35.1, "zero_point_energy": -0.4, "thermal_enthalpy": -3.4, "minus_T_times_entropy": 13.0}, "the_same_rise_by_the_structures'_B3LYP-D4_kJ_per_mol": 35.7}, "rates": [{"celsius": 25, "barrier_by_ωB97M-V_kJ_per_mol": 31.8, "log10_of_the_rate_per_second_with_1_mol_per_L_of_etchant": {"ωB97M-V": 7.2, "PBE0-D3(BJ)": 6.1, "r²SCAN-D4": 7.1, "LC-ωPBE-D3(BJ)": 6.5, "CCSD(T)": 6.4, "ωB97M-V in C-PCM": 7.2}}, {"celsius": 80, "barrier_by_ωB97M-V_kJ_per_mol": 36.7, "log10_of_the_rate_per_second_with_1_mol_per_L_of_etchant": {"ωB97M-V": 7.4, "PBE0-D3(BJ)": 6.9, "r²SCAN-D4": 7.8, "LC-ωPBE-D3(BJ)": 6.1, "CCSD(T)": 6.8, "ωB97M-V in C-PCM": 7.9}}], "another_path": {"mechanism": "direct: no adduct of the new group was found to lie on the path", "points": ["the reactants' complex", {"point": "saddle 3", "what": "Between the two ends of its descents, B2–F6 forms, B2–O5 breaks and H13 moves from F6 to O5.", "unstable_mode_per_cm": "142i", "that_mode_mostly_changes": ["B2–O5", "B2–F6"], "free_energy_at_25_C_kJ_per_mol": {"ωB97M-V": 64.4, "PBE0-D3(BJ)": 64.9, "r²SCAN-D4": 58.6, "LC-ωPBE-D3(BJ)": 72.3, "CCSD(T)": 70.1, "ωB97M-V in C-PCM": 46.7}, "energy_without_thermal_terms_by_ωB97M-V_kJ_per_mol": 14.2, "centre": "B2", "centre's_charge": 1.02, "centre's_neighbours": [{"atoms": "B2–O5", "group": "OH₂, which leaves", "length_ang": 2.234, "bond_order": 0.19, "charge": -0.75, "hydrogen_bonds_accepted": 1}, {"atoms": "B2–O1", "group": "OH", "length_ang": 1.375, "bond_order": 0.97, "charge": -0.77, "hydrogen_bonds_accepted": 0, "angle_from_the_leaving_atom": 97}, {"atoms": "B2–O3", "group": "OH", "length_ang": 1.368, "bond_order": 0.98, "charge": -0.75, "hydrogen_bonds_accepted": 1, "angle_from_the_leaving_atom": 99}, {"atoms": "B2–F4", "group": "F", "length_ang": 1.367, "bond_order": 0.8, "charge": -0.47, "hydrogen_bonds_accepted": 0, "angle_from_the_leaving_atom": 94}, {"atoms": "B2–F6", "group": "F", "length_ang": 3.905, "bond_order": 0, "charge": -0.83, "hydrogen_bonds_accepted": 1, "angle_from_the_leaving_atom": 35}], "other_changing_bonds": [{"atoms": "O5–H13", "length_ang": 1.054, "bond_order": 0.61}, {"atoms": "F6–H13", "length_ang": 1.38, "bond_order": 0.23}]}, "the products' complex"], "barrier_at_25_C_kJ_per_mol": {"ωB97M-V": 64.4, "PBE0-D3(BJ)": 65.6, "r²SCAN-D4": 64.2, "LC-ωPBE-D3(BJ)": 72.3, "CCSD(T)": 70.1, "ωB97M-V in C-PCM": 57.6}}, "net_reaction": {"about": "That bond's reaction with the neutral reagent, between separate molecules in the continuum with no explicit water, each at 1 mol/L but for water, which is pure. Against eight measured equilibria, ωB97M-V's net reactions are 28 kJ/mol (109%) too favourable for the four in which HF replaces a borate's OH, and 6 (47%) off on average for the rest. Against the NBS tables (Wagman et al., J. Phys. Chem. Ref. Data 11, Suppl. 2, 1982), ωB97M-V in SMD hydrates a lone HF 14 kJ/mol (43%) too weakly, and a water 4 kJ/mol (16%) too strongly, which by itself makes the side with HF too high.", "smiles": "F + O[B-](O)(O)F >> O + O[B-](O)(F)F", "free_energy_at_25_C_kJ_per_mol": {"ωB97M-V": -54.4, "PBE0-D3(BJ)": -53.8, "r²SCAN-D4": -56.4, "LC-ωPBE-D3(BJ)": -54.5, "CCSD(T)": -53.7, "ωB97M-V in C-PCM": -57.0}, "energy_without_thermal_terms_by_ωB97M-V_kJ_per_mol": -61.6}, "starts_in_the_search": 9561, "series": ["O[B-:1](O)(F)[OH:2] with each etchant"], "structures_ang": {"the separate cluster": ["O 0.026 0.884 -1.149", "B 0.013 0.022 0.030", "O 0.908 -1.115 -0.163", "O -1.344 -0.437 0.311", "F 0.490 0.807 1.190", "H 0.920 1.207 -1.329", "H 0.916 -1.682 0.620", "H -1.928 0.313 0.489"], "the reactants' complex": ["O 0.709 0.555 -1.086", "B -0.566 0.150 -1.766", "O -1.201 1.297 -2.367", "F -0.181 -0.815 -2.775", "O -1.439 -0.475 -0.782", "F 0.572 2.324 0.454", "O 0.532 -1.202 2.609", "O -1.203 0.689 1.689", "O 1.893 -1.442 0.258", "H 0.639 1.456 -0.324", "H -0.654 1.676 -3.070", "H -2.325 -0.623 -1.143", "H -0.591 1.404 1.405", "H 1.432 -1.412 1.136", "H 1.070 -0.817 3.318", "H -1.405 0.240 0.831", "H -0.109 -0.487 2.350", "H 1.157 -0.207 -0.623", "H 1.670 -2.309 -0.115"], "saddle 1": ["O 1.011 -1.300 -1.067", "B 1.302 -0.068 -1.619", "O 0.352 0.820 -2.103", "F 2.487 -0.042 -2.344", "O 2.002 0.875 -0.044", "F -1.345 -1.736 -0.041", "O -0.594 -1.365 2.407", "O -1.900 0.701 -0.522", "O -0.113 1.233 1.568", "H 0.093 -1.424 -0.704", "H -0.501 0.801 -1.613", "H 1.244 1.037 0.590", "H -0.884 -1.583 1.474", "H -0.221 0.345 1.988", "H 0.212 -1.882 2.549", "H -1.819 -0.284 -0.339", "H -2.818 0.869 -0.779", "H 2.316 1.759 -0.292", "H -0.825 1.244 0.892"], "intermediate 1": ["O -1.439 1.608 1.791", "B -0.233 1.544 2.399", "O 0.951 1.130 1.898", "F -0.209 1.960 3.701", "O 2.944 1.004 -2.254", "F 1.098 0.303 -0.518", "O 0.573 -2.252 -0.224", "O -2.149 -1.957 -0.429", "O -1.493 0.745 -0.722", "H -1.470 1.289 0.842", "H 0.971 0.823 0.944", "H 2.511 1.006 -3.120", "H 2.232 0.742 -1.616", "H 0.828 -1.296 -0.316", "H 0.871 -2.511 0.661", "H -1.183 -2.165 -0.349", "H -2.438 -2.409 -1.235", "H -0.514 0.608 -0.781", "H -1.850 -0.172 -0.673"], "saddle 2": ["O -1.101 -2.113 0.216", "B -0.906 -1.020 -0.583", "O 0.313 -0.735 -1.137", "F -2.040 -0.508 -1.168", "O 1.154 -0.126 2.352", "F -0.888 0.524 0.958", "O 1.183 -2.736 1.586", "O 0.383 1.649 -2.464", "O -0.785 2.755 -0.279", "H -0.267 -2.425 0.645", "H 0.323 0.092 -1.680", "H 0.363 0.167 1.801", "H -0.081 2.146 -1.739", "H 1.939 -2.895 1.000", "H 1.903 0.387 2.014", "H -1.695 3.054 -0.419", "H -0.218 1.687 -3.223", "H -0.864 1.892 0.234", "H 1.283 -1.795 1.887"], "the products' complex": ["O -0.753 -1.631 -1.029", "B 0.371 -2.081 -0.229", "O 0.260 -1.628 1.141", "F 0.482 -3.513 -0.305", "O -1.153 1.084 -1.372", "F 1.622 -1.563 -0.743", "O 1.618 1.249 -1.096", "O 0.920 0.992 1.658", "O -1.612 1.963 1.263", "H -0.763 -2.056 -1.899", "H 0.650 1.311 -1.282", "H -0.610 -1.833 1.512", "H 0.697 0.036 1.533", "H -1.066 0.108 -1.242", "H -1.410 1.429 -0.488", "H -1.615 2.927 1.367", "H 1.284 1.242 0.781", "H -0.691 1.680 1.498", "H 1.770 0.285 -1.069"], "saddle 3": ["O -1.631 0.731 1.859", "B -0.497 1.167 1.214", "O -0.494 1.379 -0.137", "F 0.464 1.830 1.925", "O 0.594 -0.782 1.255", "F 3.003 -0.539 1.503", "O -2.054 -0.301 -1.566", "O 1.632 0.702 -1.846", "O 0.266 -1.741 -1.282", "H 0.285 -1.299 2.013", "H -1.180 0.851 -0.623", "H -1.527 0.674 2.820", "H 1.636 -0.679 1.378", "H -2.777 -0.708 -1.064", "H -1.306 -0.949 -1.517", "H 1.475 1.167 -2.681", "H 0.951 1.054 -1.231", "H 0.807 -1.038 -1.699", "H 0.355 -1.519 -0.320"]}, "run_times": ["search by a learned potential (OrbMol-v2) plus a model of solvation, 2 runs (11 to 19 atoms): 238 to 1,417 s each on 16 vCPUs (AMD EPYC).", "convergence of saddles, with the descents to their ends, by B3LYP-D4 in C-PCM water, in PySCF, 3 runs (19 atoms): 218 to 483 s each on 4 vCPUs (AMD EPYC).", "relaxation of the lowest candidates by B3LYP-D4 in C-PCM water, in PySCF, 8 runs (2 to 19 atoms): 12 to 512 s each on 4 vCPUs (AMD EPYC).", "vibrations by B3LYP-D4 in C-PCM water, in PySCF, 6 runs (19 atoms): 247 to 313 s each on 16 vCPUs (AMD EPYC, Intel Xeon).", "search by a learned potential (OrbMol-v2) plus a model of solvation, 4 runs (2 to 8 atoms): 10 to 44 s each on 4 vCPUs (AMD EPYC).", "vibrations by B3LYP-D4 in C-PCM water, in PySCF, 5 runs (2 to 11 atoms): 7 to 113 s each on 4 vCPUs (AMD EPYC).", "def2-TZVPD single points in PySCF, in four functionals in SMD water, and in ωB97M-V also in C-PCM and a vacuum, 11 runs (2 to 19 atoms): 11 to 488 s each on 4 vCPUs (AMD EPYC, Intel Xeon)."]}